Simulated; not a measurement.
{"formula": "Ba2TmNbO6", "space_group": "Fm-3m", "property": "point defect", "of": {"defect": "Ba on Tm's site"}, "method": {"name": "HSE06 supercell at one k-point, with the atoms held where r²SCAN left them after a search in PBEsol, and corrected for its size", "program": "VASP 6.6.1, with our DFT code for the band gap and the permittivities, and pydefect 0.10.1 for the correction"}, "notes": ["Charges from +1 to −1 were calculated, in a supercell of 60 atoms whose images lie 10.3 Å apart. There, at one mean-value k-point, away from Γ, VASP relaxed ten defect structures with PBEsol, and then, with r²SCAN, the best at each charge that the defect held. A relaxation stops, often at its first step in the second functional, once it is predicted to gain under 4 meV more in the first or 8 meV in the second, and that gain is counted. One that runs out of steps may have up to 50 meV left. The size correction (after Kumagai and Oba) uses a static permittivity of 45.", "This Ba has no valence electron left to give once the defect's charge is −1, so at +1 the further holes are on the host's atoms. Only the nearest neighbours are listed, so longer bonds may be left out.", "In such a compound of Nb, HSE06's gap may be too wide as well as too narrow, and the levels' depths err with it.", "The remaining notes are on the crystal's structure and ground state.", "Tm is calculated as trivalent, with its 4f electrons held in the core, so their moment and levels are left out. Its PAW file is pslibrary's, regenerated with an added f projector that was set by agreement with VASP.", "Tm's empty 4f level may really lie below the conduction band, and narrow the gap.", "The gap in r²SCAN is usually too narrow, unless a real 4f level lies inside it."], "caution": "Some of these results are doubtful; see the notes after them.", "structure": {"cell": {"a": 8.396}, "sites": [["Ba", "8c", 0.25, 0.25, 0.25], ["Tm", "4a", 0, 0, 0], ["Nb", "4b", 0.5, 0.5, 0.5], ["O", "24e", 0.2622, 0, 0]], "relaxed_in": "r²SCAN", "starting_structure": "a calculated one from the Materials Project"}, "values": {"host_band_gap_eV": 4.5, "stable_charges": [1, -1], "transition_levels": [{"charges": "+1/-1", "above_valence_band_eV": 1.27, "below_conduction_band_eV": 3.23}]}, "ground_state": {"method": "r²SCAN", "program": "our DFT code", "energy_above_hull_meV_per_atom": 0, "magnetic_order_without_4f_moments": "none"}, "notes_on_the_results": {"notes": ["VASP then ran HSE06 on four of the defect's structures and on the perfect cell, with the atoms held. Those are the states that were stable in r²SCAN or might become so, and the hybrid hasn't tested any other charge. The valence-band top is the perfect cell's highest level, moved by r²SCAN's step from its k-point to the true top, and the gap of 4.5 eV is HSE06's by our DFT code. The 4f electrons of Tm are held in the core, so any band edge, level or trapping that they would bring is left out.", "As the Fermi level rises through the gap, the defect's charge goes from +1 to −1. (+1/−1) lies 1.27 eV above the valence-band top and 3.23 eV below the conduction-band bottom. It takes more than one electron at once (negative U), and there the charge 0 lies 0.34 eV higher.", "Counting from the valence-band top, the study from r²SCAN's energies, in the same gap, has (+1/−1) at 1.24 eV.", "At a charge of −1, it has 6 O at 2.41 to 2.54 Å, where Tm had 6 O at 2.20 Å, and lies 0.3 Å off the site, and 3 O atoms have moved 0.6 to 0.8 Å off their sites. At a charge of +1, it has 6 O at 2.44 to 2.90 Å, where Tm had 6 O at 2.20 Å, and lies 0.7 Å off the site, and one O atom has moved 1.7 Å away from the defect's site, and two O have formed a bond of 1.49 Å.", "At a charge of +1, HSE06 leaves a force of 0.8 eV/Å, net of any in the perfect cell, on an atom, so that state might gain up to some tenths of an eV by relaxing.", "Another form of this crystal is 1 meV per atom lower, so this one may be unstable to a distortion that this supercell can't hold."], "on_the_method": {"known_error": "This sort of defect wasn't checked systematically, but donors' levels deeper than 0.1 eV were 0.3 eV from measured ones on average, and anion vacancies' 0.5 eV."}}, "run_times": {"this_property": ["Our DFT code, r²SCAN single point (10 atoms, 4×4×4 k-mesh): 6 s on 4 vCPUs (AMD EPYC).", "Our DFT code, HSE06 single point (10 atoms, 4×4×4 k-mesh): 11 s on 16 vCPUs (AMD EPYC).", "Our DFT code, r²SCAN single point with band energies (10 atoms, 5×5×5 k-mesh, bands at 4 k-points): 5 s on 4 vCPUs (AMD EPYC).", "Our DFT code, r²SCAN DFPT Γ-point phonons, permittivity and Born charges with their ground state (10 atoms, 4×4×4 k-mesh, 4×4×4 k-mesh for the field's response in a reduced basis, 8×8×8 k-mesh for the sum of the electric susceptibility): 3.4 min on 4 vCPUs (AMD EPYC).", "pydefect, finite-size charge corrections, 17 runs: 2 to 3 s each on 4 vCPUs (AMD EPYC), summing to 40 s.", "Its runs, timed or not, include those on the perfect crystal, and the semilocal search for the defect's structures."]}}